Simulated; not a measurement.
{"formula": "HfPd8In2", "space_group": "C2/m", "property": "electric field gradients and quadrupole couplings", "method": {"name": "r²SCAN", "program": "our DFT code", "known_error": "In our tests on 74 crystals, 83 quadrupole couplings of various elements lay typically 10% from the measured ones, and within 25% four times in five, though small ones can be far off."}, "notes": ["The gradients are for atoms at rest. Vzz is the tensor's principal value of largest size. A coupling is the size of eQVzz/h, for the isotope's tabulated quadrupole moment Q (Stone, IAEA, INDC(NDS)-0833, 2021). A site's number counts its element's sites in the structure's order.", "Spin–orbit coupling is left out, which can move the gradients at and beside Hf and In. In our tests it moved some heavy elements' by next to nothing, and Bi's in Bi₂Se₃ by over half."], "caution": "Some of these results are doubtful; see the notes after them.", "values": {"sites": {"Hf": {"Vzz_1e21_V_per_m2": 1.21, "asymmetry": 0.7, "isotope": "177Hf", "quadrupole_coupling_size_MHz": 98.9, "highest_NQR_line_MHz": 20.1}, "Pd1": {"Vzz_1e21_V_per_m2": 4.04, "asymmetry": 0.59, "isotope": "105Pd", "quadrupole_coupling_size_MHz": 64.5, "highest_NQR_line_MHz": 18.2}, "Pd2": {"Vzz_1e21_V_per_m2": 4.85, "asymmetry": 0.3, "isotope": "105Pd", "quadrupole_coupling_size_MHz": 77.3, "highest_NQR_line_MHz": 22.8}, "Pd3": {"Vzz_1e21_V_per_m2": -7.38, "asymmetry": 0.46, "isotope": "105Pd", "quadrupole_coupling_size_MHz": 118, "highest_NQR_line_MHz": 34.0}, "Pd4": {"Vzz_1e21_V_per_m2": -4.54, "asymmetry": 0.46, "isotope": "105Pd", "quadrupole_coupling_size_MHz": 72.4, "highest_NQR_line_MHz": 20.9}, "In": {"Vzz_1e21_V_per_m2": -4.69, "asymmetry": 0.31, "Vzz_axis": "at 26° to its shortest bond (to Pd)", "isotope": "115In", "quadrupole_coupling_size_MHz": 87.6, "highest_NQR_line_MHz": 14.5}}}, "structure": {"cell": {"a": 14.269, "b": 4.089, "c": 6.391, "beta": 107.42}, "sites": [["Hf", "2a", 0, 0, 0], ["Pd", "4i", 0.0938, 0, 0.45], ["Pd", "4i", 0.1777, 0, 0.9151], ["Pd", "4i", 0.3624, 0, 0.8188], ["Pd", "4i", 0.4608, 0, 0.2734], ["In", "4i", 0.2815, 0, 0.3464]], "relaxed_in": "r²SCAN", "starting_structure": "a calculated one from the Alexandria database"}, "ground_state": {"method": "r²SCAN", "program": "our DFT code", "energy_above_hull_meV_per_atom": 87, "magnetic_order": "none"}, "notes_on_the_results": {"notes": ["By Löwdin's projections, In's p orbital along the axis of Vzz holds 0.78 electrons, and the two across it 0.69 each on average. These counts move charge from anions to cations, so they compare only between sites with like neighbours, and to about 0.03 electron. In our tests an imbalance of under 0.2 electron followed the gradient poorly.", "The gradient at Pd1, Pd2, Pd3 and Pd4 is what is left of large parts that cancel. In our repeats of gradients over 0.3 × 10²¹ V/m² that passed our other checks, our DFT code's and VASP's sizes differed by over a quarter at 3 of 36 sites of Pd and 12 of 55 of Pt.", "At Hf, Pd1, Pd2, Pd3 and Pd4, a coarser mesh of k-points may change the gradient by up to a quarter, or by 0.04 × 10²¹ V/m² where it is small."]}, "run_times": {"this_property": ["Our DFT code, r²SCAN single point with electric field gradients, 2 runs (11 atoms): 23 s (540 k-points) and 35 s (1,152 k-points) on 16 vCPUs (Intel Xeon).", "Our DFT code, r²SCAN single point (11 atoms, 540 k-points): 56 s on 16 vCPUs (Intel Xeon).", "Together these used 30 vCPU-minutes."]}}